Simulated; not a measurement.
{"material": "LaRh₃ on ZnTe(001)", "family": "metallic compounds on III–V and II–VI semiconductors", "design": {"semiconductor": "ZnTe", "face": "(001)", "contact": "LaRh3"}, "name": "LaRh₃ on ZnTe(001)", "semiconductor": "ZnTe", "semiconductor_face": "(001)", "contact": "LaRh3", "contact_structure": "relaxed from COD 1539391", "contact_space_group": "R-3m", "spin": "none, so any magnetic order is left out", "terminating_element": null, "segregated_element": null, "method": "Periodic cells of alternating semiconductor and contact, each with two interfaces and its own orientation of the contact, which takes the strain. The learned potential PET-MAD chose each cell's endings and arrangement. Our DFT code then relaxed all but the semiconductor's middle in r²SCAN (PAW, 480 eV). A barrier joins r²SCAN's Fermi level to the bulk's HSE06 band edges through the electrostatic potential in that middle, with spin–orbit coupling in the valence edge. It and the interface energy are means of the cell's two interfaces. The interface energy is against the bulk semiconductor and the strained contact, whose strain energy is the learned potential's, at the chemical potentials given, which are in the middle of any range that is left free, and against the pure element for any added atoms. That with no reservoir has each cell at the potentials that favour it least, of those that the two crystals allow. A relaxation has settled once its forces are under 0.12 eV/Å and the next step promises under 0.03 eV, or once they are under 0.35 eV/Å and two steps have gained under 0.03 eV.", "check_against_measurements": {"summary": "This method failed its comparison with measurements on such contacts. Against 47 published barriers of cleanly laid contacts on III–V crystals, nearly all pure metals and two on an antimony-covered face, it was 0.30 eV off (root mean square), and 0.19 eV too low on average. The difference between two contacts on one crystal was 0.22 eV off, which is worse than the 0.17 eV of predicting none, though the difference between two semiconductors under one metal did beat that. These compounds, the ordered alloys and interface energies are unchecked. So these values are this method's, and aren't known to be a real contact's.", "properties": {}}, "notes": ["every interface is clean and at 0 K; the search lets the outer 3 to 4 Å of each crystal mix, which for a reactive metal can take up most or all of the contact, as that may be only 11 Å thick", "the search is short and can miss the lowest arrangement, and the barriers have no image lowering or band bending", "the k-mesh is shifted to leave out the zone's centre, so states at a band's very edge aren't sampled; a negative barrier means that the Fermi level lies in the band, and its size is rough", "VASP supplied the band edges' small steps from the k-mesh to the true extrema, and the spin–orbit shift", "the comparison with measurements above has no II–VI crystal; in a separate one, electron barriers on ZnS, ZnTe and CdTe were nearly 0.4 eV too low"], "caution": "Some of these results are doubtful; see the notes after them.", "electron_barrier_eV": 0.38, "hole_barrier_eV": 1.58, "hse06_band_gap_eV": 1.96, "interface_energy_J_per_m2": -0.46, "interface_energy_with_no_reservoir_J_per_m2": 0.46, "values_are": "means over the cells", "cells_without_a_result": 0, "barrier_standard_error_eV": 0.44, "barrier_standard_error_is": "from the difference between a cell's two interfaces", "chemical_potentials_against_the_elements_eV": {"Zn": -0.57, "Te": -0.57, "La": -1.1, "Rh": -0.37}, "cells": [{"contact_face": "(0001)", "contact_strains_percent": [-2.4, -6.1], "area_angstrom2": 112.2, "formula": "La40Rh94Te48Zn42", "electron_barrier_eV": 0.38, "hole_barrier_eV": 1.58, "interface_energy_J_per_m2": -0.46, "rough_electron_barriers_at_the_semiconductors_upper_and_lower_faces_from_the_field_in_its_middle_eV": [0.83, -0.06], "k_mesh": [4, 2, 1], "largest_force_eV_per_angstrom": 0.118, "relaxation_settled": true, "thickest_mixed_layer_angstrom": 2.9, "contact_atoms": 134, "contact_atoms_over_3.6_angstrom_from_the_semiconductors": 106, "structure_from_the_learned_potential": {"lattice_angstrom": [[-8.647, 0.0, 0.0], [-4.324, -12.971, 0.0], [-2.329, 0.089, 45.145]], "species": ["Rh", "Rh", "Rh", "Rh", "Rh", "Rh", "Rh", "Rh", "Rh", "Rh", "Rh", "Rh", "Rh", "Rh", "Rh", "La", "La", "La", "La", "La", "Rh", "Rh", "Rh", "Rh", "La", "La", "La", "La", "La", "Te", "Te", "Te", "Te", "Te", "Te", "Zn", "Zn", "Zn", "Zn", "Zn", "Zn", "Te", "Te", "Te", "Te", "Te", "Te", "Zn", "Zn", "Zn", "Zn", "Zn", "Zn", "Te", "Te", "Te", "Te", "Te", "Te", "Zn", "Zn", "Zn", "Zn", "Zn", "Zn", "Te", "Te", "Te", "Te", "Te", "Te", "Zn", "Zn", "Zn", "Zn", "Zn", "Zn", "Te", "Te", "Te", "Te", "Te", "Te", "Zn", "Zn", "Zn", "Zn", "Zn", "Zn", "Te", "Te", "Te", "Te", "Te", "Te", "Zn", "Zn", "Zn", "Zn", "Zn", "Zn", "Te", "Te", "Te", "Te", "Te", "Te", "Zn", "Zn", "Zn", "Zn", "Zn", "Te", "Te", "Te", "Te", "La", "Te", "La", "Te", "La", "La", "La", "Rh", "Rh", "Rh", "Rh", "Rh", "Zn", "La", "La", "La", "La", "La", "Rh", "Rh", "Rh", "Rh", "Rh", "Rh", "Rh", "Rh", "Rh", "Rh", "Rh", "Rh", "Rh", "Rh", "Rh", "Rh", "Rh", "Rh", "Rh", "Rh", "La", "La", "La", "La", "La", "Rh", "Rh", "Rh", "Rh", "Rh", "Rh", "Rh", "Rh", "Rh", "Rh", "Rh", "Rh", "Rh", "Rh", "Rh", "Rh", "Rh", "Rh", "Rh", "Rh", "La", "La", "La", "La", "La", "Rh", "Rh", "Rh", "Rh", "Rh", "La", "La", "La", "La", "La", "Rh", "Rh", "Rh", "Rh", "Rh", "Rh", "Rh", "Rh", "Rh", "Rh", "Rh", "Rh", "Rh", "Rh", "Rh", "Rh", "Rh", "Rh", "Rh", "Rh", "La", "La", "La", "La", "La", "Rh", "Rh", "Rh", "Rh", "Rh"], "cartesian_positions_angstrom": [[-8.013, -0.961, -15.366], [-7.97, -3.549, -15.346], [-3.649, -8.676, -15.102], [-7.994, -8.809, -15.076], [-3.79, -11.285, -15.078], [-8.034, -6.188, -15.018], [-5.839, -2.202, -14.91], [-8.072, -11.475, -14.979], [-5.861, -12.766, -14.938], [-3.74, -6.015, -14.922], [-3.592, -3.463, -14.893], [-10.105, -4.778, -14.864], [-10.185, -10.152, -14.769], [-5.833, -7.375, -14.795], [-3.677, -1.013, -14.348], [-10.193, -7.472, -13.677], [-5.862, -10.017, -13.654], [-6.158, -4.59, -13.54], [-10.669, -12.767, -13.483], [-1.013, -2.285, -13.326], [-2.837, -4.816, -12.571], [-7.398, -7.575, -12.562], [-11.762, -9.797, -12.543], [-7.038, -12.425, -12.453], [-8.764, -10.503, -11.864], [-4.433, -6.829, -11.86], [-4.18, -2.11, -11.816], [-8.626, -6.28, -10.834], [-4.304, -10.989, -10.699], [-10.844, -8.579, -10.093], [-6.547, -8.7, -10.08], [-6.365, -4.172, -10.1], [-2.253, -4.159, -10.05], [-6.351, -0.147, -10.052], [-2.2, -0.195, -9.965], [-8.616, -4.155, -8.501], [-4.31, -4.304, -8.388], [-8.581, -0.189, -8.442], [-4.288, -0.008, -8.358], [-4.332, -8.603, -8.374], [-8.66, -8.657, -8.363], [-8.643, -6.41, -6.997], [-8.64, -2.187, -6.841], [-4.332, -6.472, -6.907], [-4.328, -2.165, -6.862], [-8.653, -10.802, -6.901], [-4.312, -10.863, -6.996], [-6.486, -10.809, -5.35], [-6.486, -6.486, -5.35], [-10.809, -10.809, -5.35], [-2.162, -6.486, -5.35], [-2.162, -2.162, -5.35], [-6.486, -2.162, -5.35], [-6.486, -8.647, -3.822], [-6.486, -4.324, -3.822], [-10.809, -8.647, -3.822], [-2.162, -4.324, -3.822], [-2.162, 0.0, -3.822], [-6.486, 0.0, -3.822], [-4.324, -12.971, -2.293], [-4.324, -8.647, -2.293], [-8.647, -12.971, -2.293], [-8.647, -8.647, -2.293], [-8.647, -4.324, -2.293], [-4.324, -4.324, -2.293], [-4.324, -10.809, -0.764], [-4.324, -6.486, -0.764], [-8.647, -10.809, -0.764], [-8.647, -6.486, -0.764], [-8.647, -2.162, -0.764], [-4.324, -2.162, -0.764], [-6.486, -2.162, 0.764], [-10.809, -10.809, 0.764], [-2.162, -2.162, 0.764], [-6.486, -10.809, 0.764], [-6.486, -6.486, 0.764], [-2.162, -6.486, 0.764], [-6.486, 0.0, 2.293], [-10.809, -8.647, 2.293], [-2.162, 0.0, 2.293], [-6.486, -8.647, 2.293], [-6.486, -4.324, 2.293], [-2.162, -4.324, 2.293], [-4.324, -4.324, 3.822], [-8.647, -12.971, 3.822], [-8.647, -4.324, 3.822], [-4.324, -12.971, 3.822], [-4.324, -8.647, 3.822], [-8.647, -8.647, 3.822], [-4.324, -2.162, 5.35], [-8.647, -10.809, 5.35], [-8.647, -2.162, 5.35], [-4.324, -10.809, 5.35], [-4.324, -6.486, 5.35], [-8.647, -6.486, 5.35], [-10.808, -6.515, 6.835], [-2.159, -2.164, 6.849], [-6.491, -6.476, 6.872], [-6.486, -2.156, 6.855], [-10.807, -10.838, 6.868], [-6.493, -10.765, 6.854], [-6.488, -12.943, 8.351], [-2.157, -4.365, 8.366], [-10.583, -8.658, 8.412], [-6.482, -0.022, 8.443], [-6.478, -4.31, 8.428], [-6.677, -8.632, 8.484], [-4.288, -8.447, 9.335], [-8.664, -4.261, 9.886], [-4.362, -12.982, 9.892], [-4.275, -0.184, 9.887], [-4.287, -4.264, 9.887], [-9.085, -2.138, 11.384], [-4.379, -2.237, 11.585], [-8.6, -11.1, 11.63], [-4.309, -6.453, 11.543], [-10.638, -8.648, 11.717], [-4.107, -11.104, 11.777], [-6.497, -8.75, 11.788], [-8.352, -6.072, 11.837], [-6.4, -12.776, 13.366], [-2.23, -4.516, 13.273], [-6.843, -2.183, 13.62], [-3.411, -7.546, 13.888], [-8.055, -10.014, 14.051], [-8.052, -4.703, 14.2], [-12.335, -12.321, 14.212], [-3.803, -2.258, 14.187], [-10.835, -9.844, 14.495], [-5.357, -5.17, 14.79], [-9.032, -7.378, 14.906], [-9.493, -12.486, 14.906], [-5.139, -9.721, 15.003], [-0.924, -2.163, 15.331], [-2.939, -6.016, 16.023], [-5.165, -12.481, 16.492], [-5.21, -2.234, 16.437], [-7.333, -11.256, 16.41], [-9.508, -4.793, 16.581], [-3.044, -0.874, 16.507], [-7.38, -3.44, 16.538], [-7.288, -0.778, 16.486], [-3.109, -3.544, 16.541], [-9.424, -9.912, 16.638], [-5.072, -7.276, 16.687], [-2.875, -8.497, 16.552], [-7.201, -8.662, 16.647], [-11.66, -11.151, 16.657], [-7.292, -6.03, 16.773], [-6.607, -12.493, 18.703], [-10.88, -9.807, 18.792], [-6.478, -7.395, 18.846], [-2.319, -4.87, 18.717], [-6.625, -2.118, 18.722], [-0.918, -2.15, 18.868], [-9.513, -12.517, 18.725], [-5.112, -9.966, 18.796], [-9.388, -7.324, 18.798], [-5.194, -4.735, 18.74], [-8.008, -10.002, 18.806], [-3.628, -7.323, 18.83], [-8.143, -4.626, 18.823], [-3.804, -2.152, 18.712], [-12.428, -12.602, 18.767], [-3.026, -0.857, 20.906], [-11.663, -11.224, 20.902], [-7.327, -8.639, 20.996], [-3.011, -6.032, 20.988], [-7.342, -3.429, 20.989], [-7.333, -11.254, 20.988], [-3.005, -8.64, 21.034], [-7.332, -6.034, 20.939], [-3.029, -3.464, 20.88], [-7.33, -0.849, 20.976], [-5.172, -12.539, 21.034], [-9.483, -9.942, 21.064], [-5.153, -7.339, 21.13], [-9.502, -4.749, 21.085], [-5.17, -2.162, 20.982], [-0.889, -2.154, 22.541], [-9.521, -12.531, 22.522], [-5.204, -9.946, 22.564], [-9.522, -7.337, 22.568], [-5.196, -4.74, 22.551], [-6.666, -12.549, 23.333], [-10.97, -9.953, 23.373], [-6.658, -7.329, 23.377], [-2.356, -4.737, 23.349], [-6.576, -2.146, 23.323], [-8.143, -9.924, 24.144], [-3.816, -7.357, 24.164], [-8.116, -4.753, 24.131], [-3.799, -2.16, 24.139], [-12.446, -12.51, 24.116], [-8.202, -12.582, 25.535], [-3.844, -9.962, 25.629], [-8.17, -7.322, 25.643], [-3.875, -4.686, 25.594], [-8.188, -2.146, 25.384], [-1.666, -0.84, 25.806], [-10.308, -11.241, 25.814], [-6.003, -8.615, 25.788], [-10.355, -6.061, 25.659], [-6.033, -3.407, 25.892], [-6.038, -11.216, 25.674], [-10.322, -8.662, 25.816], [-5.991, -6.024, 25.799], [-1.65, -3.476, 25.81], [-6.031, -0.874, 25.807], [-0.617, -2.163, 27.796], [-9.578, -12.631, 27.976], [-5.243, -9.978, 27.912], [-9.561, -7.266, 27.931], [-5.198, -4.715, 28.002], [-8.124, -4.73, 27.887], [-3.748, -2.186, 27.89], [-12.522, -12.51, 27.89], [-8.223, -9.853, 27.858], [-3.888, -7.423, 27.852], [-6.93, -12.357, 27.859], [-11.156, -10.035, 27.999], [-6.825, -7.255, 27.99], [-2.523, -4.966, 27.885], [-6.618, -2.003, 28.131]]}, "structure_relaxed_in_r2scan": {"lattice_angstrom": [[-8.647, 0.0, 0.0], [-4.324, -12.971, 0.0], [-2.313, 0.025, 45.256]], "species": ["Rh", "Rh", "Rh", "Rh", "Rh", "Rh", "Rh", "Rh", "Rh", "Rh", "Rh", "Rh", "Rh", "Rh", "Rh", "La", "La", "La", "La", "La", "Rh", "Rh", "Rh", "Rh", "La", "La", "La", "La", "La", "Te", "Te", "Te", "Te", "Te", "Te", "Zn", "Zn", "Zn", "Zn", "Zn", "Zn", "Te", "Te", "Te", "Te", "Te", "Te", "Zn", "Zn", "Zn", "Zn", "Zn", "Zn", "Te", "Te", "Te", "Te", "Te", "Te", "Zn", "Zn", "Zn", "Zn", "Zn", "Zn", "Te", "Te", "Te", "Te", "Te", "Te", "Zn", "Zn", "Zn", "Zn", "Zn", "Zn", "Te", "Te", "Te", "Te", "Te", "Te", "Zn", "Zn", "Zn", "Zn", "Zn", "Zn", "Te", "Te", "Te", "Te", "Te", "Te", "Zn", "Zn", "Zn", "Zn", "Zn", "Zn", "Te", "Te", "Te", "Te", "Te", "Te", "Zn", "Zn", "Zn", "Zn", "Zn", "Te", "Te", "Te", "Te", "La", "Te", "La", "Te", "La", "La", "La", "Rh", "Rh", "Rh", "Rh", "Rh", "Zn", "La", "La", "La", "La", "La", "Rh", "Rh", "Rh", "Rh", "Rh", "Rh", "Rh", "Rh", "Rh", "Rh", "Rh", "Rh", "Rh", "Rh", "Rh", "Rh", "Rh", "Rh", "Rh", "Rh", "La", "La", "La", "La", "La", "Rh", "Rh", "Rh", "Rh", "Rh", "Rh", "Rh", "Rh", "Rh", "Rh", "Rh", "Rh", "Rh", "Rh", "Rh", "Rh", "Rh", "Rh", "Rh", "Rh", "La", "La", "La", "La", "La", "Rh", "Rh", "Rh", "Rh", "Rh", "La", "La", "La", "La", "La", "Rh", "Rh", "Rh", "Rh", "Rh", "Rh", "Rh", "Rh", "Rh", "Rh", "Rh", "Rh", "Rh", "Rh", "Rh", "Rh", "Rh", "Rh", "Rh", "Rh", "La", "La", "La", "La", "La", "Rh", "Rh", "Rh", "Rh", "Rh"], "cartesian_positions_angstrom": [[-7.981, -0.89, -15.31], [-7.969, -3.503, -15.295], [-3.646, -8.642, -15.092], [-7.975, -8.729, -15.102], [-3.72, -11.25, -14.978], [-8.028, -6.116, -14.974], [-5.814, -2.179, -15.006], [-8.037, -11.371, -14.978], [-5.83, -12.635, -14.978], [-3.705, -6.01, -14.962], [-3.625, -3.469, -14.766], [-10.131, -4.745, -14.964], [-10.161, -10.045, -14.843], [-5.828, -7.334, -14.834], [-3.641, -0.939, -14.579], [-10.162, -7.448, -13.612], [-5.839, -9.932, -13.603], [-6.142, -4.605, -13.513], [-10.516, -12.738, -13.489], [-1.002, -2.196, -13.396], [-2.739, -4.804, -12.562], [-7.379, -7.58, -12.565], [-11.713, -9.777, -12.554], [-7.023, -12.479, -12.51], [-8.71, -10.558, -11.863], [-4.379, -6.784, -11.873], [-4.201, -2.155, -12.006], [-8.602, -6.27, -10.826], [-4.27, -11.015, -10.742], [-10.814, -8.589, -10.094], [-6.516, -8.705, -10.095], [-6.358, -4.155, -10.084], [-2.288, -4.15, -10.053], [-6.35, -0.184, -10.061], [-2.265, -0.198, -10.018], [-8.654, -4.143, -8.524], [-4.316, -4.299, -8.393], [-8.638, -0.191, -8.491], [-4.305, -0.02, -8.378], [-4.333, -8.606, -8.363], [-8.655, -8.671, -8.357], [-8.64, -6.417, -6.958], [-8.647, -2.175, -6.84], [-4.329, -6.469, -6.88], [-4.33, -2.164, -6.838], [-8.652, -10.817, -6.878], [-4.313, -10.868, -6.955], [-6.486, -10.809, -5.35], [-6.486, -6.486, -5.35], [-10.809, -10.809, -5.35], [-2.162, -6.486, -5.35], [-2.162, -2.162, -5.35], [-6.486, -2.162, -5.35], [-6.486, -8.647, -3.822], [-6.486, -4.324, -3.822], [-10.809, -8.647, -3.822], [-2.162, -4.324, -3.822], [-2.162, 0.0, -3.822], [-6.486, 0.0, -3.822], [-4.324, -12.971, -2.293], [-4.324, -8.647, -2.293], [-8.647, -12.971, -2.293], [-8.647, -8.647, -2.293], [-8.647, -4.324, -2.293], [-4.324, -4.324, -2.293], [-4.324, -10.809, -0.764], [-4.324, -6.486, -0.764], [-8.647, -10.809, -0.764], [-8.647, -6.486, -0.764], [-8.647, -2.162, -0.764], [-4.324, -2.162, -0.764], [-6.486, -2.162, 0.764], [-10.809, -10.809, 0.764], [-2.162, -2.162, 0.764], [-6.486, -10.809, 0.764], [-6.486, -6.486, 0.764], [-2.162, -6.486, 0.764], [-6.486, 0.0, 2.293], [-10.809, -8.647, 2.293], [-2.162, 0.0, 2.293], [-6.486, -8.647, 2.293], [-6.486, -4.324, 2.293], [-2.162, -4.324, 2.293], [-4.324, -4.324, 3.822], [-8.647, -12.971, 3.822], [-8.647, -4.324, 3.822], [-4.324, -12.971, 3.822], [-4.324, -8.647, 3.822], [-8.647, -8.647, 3.822], [-4.324, -2.162, 5.35], [-8.647, -10.809, 5.35], [-8.647, -2.162, 5.35], [-4.324, -10.809, 5.35], [-4.324, -6.486, 5.35], [-8.647, -6.486, 5.35], [-10.819, -6.518, 6.848], [-2.158, -2.159, 6.895], [-6.477, -6.501, 6.91], [-6.483, -2.155, 6.903], [-10.81, -10.819, 6.89], [-6.491, -10.738, 6.891], [-6.471, -12.93, 8.38], [-2.149, -4.368, 8.383], [-10.628, -8.642, 8.343], [-6.479, -0.007, 8.458], [-6.445, -4.317, 8.446], [-6.693, -8.622, 8.448], [-4.315, -8.763, 9.551], [-8.636, -4.332, 9.92], [-4.344, -12.976, 9.972], [-4.272, -0.069, 9.951], [-4.26, -4.273, 9.97], [-9.051, -2.192, 11.403], [-4.306, -2.161, 11.577], [-8.605, -10.961, 11.636], [-4.371, -6.241, 11.83], [-10.776, -8.554, 11.642], [-3.994, -11.203, 11.946], [-6.357, -8.742, 11.801], [-8.358, -6.108, 11.892], [-6.451, -12.849, 13.217], [-2.188, -4.496, 13.373], [-6.77, -2.128, 13.588], [-3.411, -7.584, 14.092], [-8.07, -10.05, 14.133], [-7.999, -4.716, 14.236], [-12.267, -12.451, 14.291], [-3.761, -2.222, 14.21], [-10.817, -9.861, 14.504], [-5.288, -5.055, 14.904], [-9.134, -7.354, 14.945], [-9.428, -12.484, 15.005], [-5.136, -9.884, 15.012], [-0.829, -2.134, 15.227], [-2.972, -6.032, 16.323], [-5.148, -12.545, 16.555], [-5.174, -2.221, 16.509], [-7.291, -11.25, 16.551], [-9.479, -4.786, 16.577], [-3.016, -0.872, 16.571], [-7.34, -3.435, 16.597], [-7.248, -0.812, 16.62], [-3.018, -3.482, 16.583], [-9.419, -9.944, 16.663], [-5.102, -7.344, 16.643], [-2.902, -8.574, 16.611], [-7.24, -8.664, 16.607], [-11.647, -11.194, 16.687], [-7.28, -6.033, 16.771], [-6.596, -12.504, 18.758], [-10.845, -9.864, 18.83], [-6.501, -7.428, 18.841], [-2.297, -4.82, 18.728], [-6.585, -2.144, 18.78], [-0.86, -2.153, 18.905], [-9.484, -12.524, 18.83], [-5.095, -9.962, 18.837], [-9.408, -7.329, 18.821], [-5.17, -4.759, 18.781], [-7.976, -9.974, 18.845], [-3.638, -7.321, 18.824], [-8.088, -4.649, 18.858], [-3.748, -2.168, 18.79], [-12.389, -12.591, 18.843], [-2.99, -0.867, 20.97], [-11.637, -11.226, 20.986], [-7.302, -8.648, 21.026], [-2.982, -6.042, 20.999], [-7.311, -3.446, 21.039], [-7.317, -11.259, 21.015], [-2.978, -8.642, 21.04], [-7.31, -6.054, 20.973], [-3.008, -3.469, 20.968], [-7.31, -0.862, 21.033], [-5.148, -12.541, 21.085], [-9.45, -9.933, 21.14], [-5.123, -7.349, 21.098], [-9.48, -4.751, 21.064], [-5.148, -2.154, 21.028], [-0.866, -2.168, 22.635], [-9.497, -12.538, 22.624], [-5.174, -9.951, 22.623], [-9.485, -7.329, 22.625], [-5.173, -4.753, 22.607], [-6.656, -12.536, 23.409], [-10.955, -9.951, 23.452], [-6.619, -7.333, 23.445], [-2.329, -4.764, 23.41], [-6.555, -2.153, 23.395], [-8.105, -9.912, 24.214], [-3.775, -7.376, 24.219], [-8.082, -4.75, 24.182], [-3.752, -2.164, 24.222], [-12.422, -12.536, 24.186], [-8.148, -12.548, 25.737], [-3.806, -9.968, 25.787], [-8.125, -7.32, 25.781], [-3.821, -4.747, 25.744], [-8.127, -2.161, 25.543], [-1.634, -0.842, 25.846], [-10.278, -11.259, 25.861], [-5.96, -8.622, 25.881], [-10.292, -6.078, 25.742], [-5.97, -3.434, 25.903], [-5.983, -11.213, 25.741], [-10.28, -8.675, 25.912], [-5.953, -6.032, 25.886], [-1.632, -3.487, 25.84], [-5.973, -0.88, 25.878], [-0.716, -2.177, 27.872], [-9.549, -12.631, 28.057], [-5.236, -10.025, 28.018], [-9.542, -7.255, 28.025], [-5.206, -4.673, 28.07], [-8.103, -4.71, 27.96], [-3.703, -2.163, 27.984], [-12.457, -12.588, 27.962], [-8.178, -9.871, 27.952], [-3.839, -7.423, 27.957], [-6.793, -12.303, 27.996], [-11.087, -10.068, 28.101], [-6.751, -7.264, 28.104], [-2.437, -4.988, 27.994], [-6.506, -2.129, 28.23]]}}], "notes_on_the_results": {"notes": ["in cell 1 the two interfaces together are rich in the semiconductor's anions, as the search could choose among a face's endings and add atoms; a real contact with fewer to draw on could have another barrier", "at electron barriers under 0.19 eV the Fermi level is inside r²SCAN's own conduction band, whose electrons may hold the barrier up", "in its cell the two crystals have mixed, so the interface isn't abrupt: the barrier there is that of the mixed layer found, and not of the contact's own crystal and face, and the interface energy includes the heat of that reaction, as far as this thin cell and short search let it go", "the search could add or remove atoms at the chemical potentials given, as if from a reservoir, and the interface energy includes what that gained; had the two crystals been their only source, with pure elements left over, the same cells would give 0.46 J/m², or less if those elements reacted in turn", "the calculated gap is 0.2 to 0.4 eV narrower than the measured one"]}, "run_times": ["structure search with the learned potential PET-MAD (224 atoms): 2,004 s on 16 vCPUs (AMD EPYC).", "r²SCAN relaxation in our DFT code (224 atoms): 1,618 s on 60 vCPUs (AMD EPYC).", "r²SCAN single point in our DFT code (224 atoms): 2,577 s on 60 vCPUs (Intel Xeon)."]}